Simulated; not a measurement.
{"formula": "LaMg3As3", "space_group": "Pnma", "property": "relaxed structure and formation energy", "method": {"name": "r²SCAN", "program": "dft", "known_error": "On compounds other than oxides and halides in our tests, it missed measured formation enthalpies by 0.06 eV per atom and volumes by 1.6% on average. Its competing phases and elements may have used any of our builds. Put on one zero, their energies agreed within 0.13 meV per atom in nine of ten, but about one magnetic run in fifty ended in another state."}, "notes": ["A learned potential took the relaxation's first steps, and DFT finished it. No distortion of lower symmetry was looked for, except any that an order of spins or orbitals brings, so the crystal may be unstable against one.", "The hull is built from a list of measured and predicted phases of these elements, in the same method. Most of those were relaxed by a learned potential and then loosely by DFT, which in a few left the potential's cell as it was.", "A label such as Mg1 counts that element's sites, in the structure's order.", "The formation energy is relative to double hcp La, hcp Mg and black As (not its usual form)."], "structure": {"cell": {"a": 12.878, "b": 4.254, "c": 12.316}, "sites": [["La", "4c", 0.1514, 0.25, 0.067], ["Mg", "4c", 0.0668, 0.25, 0.7654], ["Mg", "4c", 0.218, 0.25, 0.3512], ["Mg", "4c", 0.4309, 0.25, 0.9539], ["As", "4c", 0.1414, 0.25, 0.5567], ["As", "4c", 0.3582, 0.25, 0.7548], ["As", "4c", 0.4137, 0.25, 0.3952]], "relaxed_in": "r²SCAN", "before_relaxation": {"source": "a guess, made by putting other elements into another crystal's structure, and relaxing or resizing it with learned potentials", "space_group": "Pnma", "cell": {"a": 12.894, "b": 4.271, "c": 12.306}, "sites": [["La", "4c", 0.1488, 0.25, 0.0682], ["Mg", "4c", 0.0683, 0.25, 0.7646], ["Mg", "4c", 0.2173, 0.25, 0.3509], ["Mg", "4c", 0.4306, 0.25, 0.9551], ["As", "4c", 0.1405, 0.25, 0.5562], ["As", "4c", 0.3595, 0.25, 0.7546], ["As", "4c", 0.4127, 0.25, 0.3954]]}}, "values": {"formation_energy_eV_per_atom": -1.051, "energy_above_hull_meV_per_atom": 41, "cohesive_energy_eV_per_atom": 3.58, "band_gap_eV": 0.78, "gap_is_direct": false, "least_direct_gap_eV": 0.81, "density_g_per_cm3": 4.3, "volume_Å3_per_atom": 24.1, "magnetic_order": "none", "dimensions_of_bonding": 3, "is_polar": false, "nearest_neighbours_Å": {"Mg–As": 2.58, "La–As": 3.1}, "neighbours": {"La": "7 As at 3.10 to 3.41 Å and 1 Mg at 3.60 Å", "Mg1": "4 As (2 at 2.67, 1 at 2.70 and 1 at 2.74 Å) [MgAs₄, with angles of 99, 105 and 122°]", "Mg2": "4 As (1 at 2.58, 2 at 2.63 and 1 at 2.72 Å), 2 Mg at 3.13 Å and 1 La at 3.60 Å [MgAs₄ tetrahedron, angles 99 to 117°]", "Mg3": "4 As (1 at 2.63, 2 at 2.64 and 1 at 2.71 Å) [MgAs₄ tetrahedron]", "As1": "5 Mg at 2.64 to 2.74 Å and 2 La at 3.41 Å", "As2": "4 Mg (3 at 2.63 and 1 at 2.70 Å) and 2 La at 3.14 Å", "As3": "3 Mg (1 at 2.58 and 2 at 2.67 Å) and 3 La (1 at 3.10 and 2 at 3.12 Å)"}, "shortest_distances_of_other_pairs_Å": {"Mg–Mg": 3.0}, "lowest_mixture_of_other_formulas": [{"formula": "Mg3As2", "space_group": "Ia-3", "share_of_atoms": 0.714, "formation_energy_eV_per_atom": -0.794, "structure_is_from": "the Materials Project"}, {"formula": "LaAs", "space_group": "Fm-3m", "share_of_atoms": 0.286, "formation_energy_eV_per_atom": -1.838, "structure_is_from": "the Materials Project"}], "energy_above_that_mixture_meV_per_atom": 41}, "notes_on_the_results": {"notes": ["Through its 7 As, La shares faces with 2 La, edges with 2 La and 7 Mg, and corners with 13 Mg. Through its 4 As, Mg1 shares edges with 3 La and 1 Mg, and corners with 4 La and 9 Mg (Mg–As–Mg 88 to 179°). Through its 4 As, Mg2 shares edges with 3 La and 2 Mg, and corners with 3 La and 8 Mg (Mg–As–Mg 88 to 179°). Through its 4 As, Mg3 shares edges with 1 La and 5 Mg, and corners with 6 La and 5 Mg (Mg–As–Mg 107 to 109°).", "Another structure of this formula, one from Alexandria in space group R-3, lies 14 meV per atom below the crystal. That structure has a formation energy of −1.066 eV per atom and 25.8 Å³ per atom, and is listed with 14 atoms in its primitive cell. On its own mesh of k-points, that structure's gap is 1.6 eV in r²SCAN.", "The relaxed crystal is itself among the listed phases, one built by analogy with a form of LaZn₃As₃.", "No moments survive from a start with parallel spins.", "The band gap is indirect, from a point near k = (0, 0.07, 0) to a point near k = (0.22, 0, 0). At their nearest, the two edges' k-points lie 0.15 Å⁻¹ apart. The least direct gap lies at Γ. Here k is in the reciprocal axes of the conventional cell.", "At its size, the gap in r²SCAN is typically 20 to 40% too narrow, by our tests, and can be under half the real one."]}, "run_times": {"relaxation_and_ground_state": ["The learned potential PET-MAD, first guess at the structure, which DFT may not use (28 atoms): 11 s on 4 vCPUs (AMD EPYC).", "r²SCAN single point, 3 runs (28 atoms): from 13 s (96 k-points) to 26 s (20 k-points, spin-polarised) on 16 vCPUs, summing to 58 s.", "r²SCAN relaxation (28 atoms, 32 k-points, 5 steps): 25 s on 16 vCPUs (Intel Xeon).", "r²SCAN single point with band energies, 2 runs (28 atoms, 40 k-points): 15 s (bands at 18 k-points) and 40 s (bands at 72 k-points) on 16 vCPUs (Intel Xeon).", "Together these used 38 vCPU-minutes."]}}